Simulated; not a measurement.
{"formula": "Ca4P2Te", "space_group": "Fd-3m", "property": "lattice thermal conductivity", "of": {"temperature_K": 300}, "method": {"name": "the phonons' Boltzmann equation with three-phonon, four-phonon and isotope scattering, and wave-like tunnelling between branches, on forces from r²SCAN+rVV10", "program": "The DFT code, phono3py 4.13 and FourPhonon 1.3, with our own scripts for the force constants", "known_error": "In our test of r²SCAN near 300 K on 44 crystals that are bonded in three dimensions, it lay typically 13% above single crystals' measured values and 50% above polycrystals', and one in ten was off by a factor of 2."}, "notes": ["The crystal is taken as perfectly ordered, and any mixing of its elements on one kind of site, as in a solid solution, would usually lower the conductivity, and greatly if their masses differ widely.", "The conductivity is a mean over directions, for the perfect lattice as it is at 0 K, whether or not that survives to this temperature.", "The force constants were fitted to the forces in 44 randomly displaced supercells, with Born charges found by perturbation theory with r²SCAN.", "The strongest bonds set the cubic forces' share, which says little of a loosely held atom.", "The carriers' medians are weighted by the heat that each mode carries, and that of the free path needn't be the product of the other two. These medians follow whichever modes still carry the heat, so more scattering can raise them.", "Branches are counted from the lowest at each wavevector.", "The phonons' mesh has 729 wavevectors, and a listed mode's share of the heat is that of all its equivalent wavevectors together. The modes nearest Γ also stand for the longer waves that the mesh misses, so their shares, and those of the lowest frequencies, depend on the mesh.", "Tunnelling between branches is in the conductivity, and is left out of the shares of the heat and of the medians.", "Wavevectors q are in the reciprocal axes of the conventional cell.", "The values leave out spin–orbit coupling.", "The remaining notes are on the crystal's structure and ground state.", "The gap in r²SCAN+rVV10 is typically 20 to 30% too narrow, by our tests."], "structure": {"origin_choice": 2, "cell": {"a": 12.287}, "sites": [["Ca", "32e", 0.2312, 0.2312, 0.2312], ["P", "16c", 0, 0, 0], ["Te", "8b", 0.375, 0.375, 0.375]], "relaxed_in": "r²SCAN+rVV10", "starting_structure": "a calculated one from the Alexandria database"}, "values": {"conductivity_W_per_m_K": 3.4, "isotopically_pure_conductivity_W_per_m_K": 3.5, "conductivity_in_100_nm_grains_W_per_m_K": 2.4, "frequency_below_which_heat_is_carried_in_100_nm_grains_cm-1": {"50%": 79, "90%": 140}, "percent_of_heat_by_the_lowest_three_branches_in_100_nm_grains": 43, "lattice_thermal_diffusivity_mm2_per_s": 2.9, "isochoric_heat_capacity_MJ_per_m3_K": 1.17, "heat_carriers": {"median_free_path_nm": 22, "median_speed_km_per_s": 2.3, "median_lifetime_ps": 11, "percent_of_heat_capacity_that_carries_half_the_heat": 2.3}, "frequency_below_which_heat_is_carried_cm-1": {"50%": 42, "90%": 129}, "percent_of_heat_by_frequency_cm-1": {"0 to 20": 12, "20 to 40": 36, "40 to 60": 11, "60 to 80": 4, "80 to 100": 10, "100 to 120": 15, "120 to 140": 5, "140 to 160": 2, "over 160": 5}, "percent_of_heat_by_branch": {"1": 16, "2": 22, "3": 20, "4": 1, "5": 2, "6": 1, "7 to 42": 38}, "modes_that_carry_the_most_heat": [{"branch": 3, "at": "q = (1/9, 1/9, 1/9)", "equivalent_wavevectors": 8, "frequency_cm-1": 25, "speed_km_per_s": 4.6, "lifetime_ps": 64, "percent_of_heat": 8.2}, {"branch": 3, "at": "q = (1/3, 1/9, 1/9)", "equivalent_wavevectors": 24, "frequency_cm-1": 43, "speed_km_per_s": 3.9, "lifetime_ps": 15, "percent_of_heat": 2.9}, {"branch": 2, "at": "q = (2/9, 2/9, 0)", "equivalent_wavevectors": 12, "frequency_cm-1": 21, "speed_km_per_s": 2.4, "lifetime_ps": 71, "percent_of_heat": 2.8}, {"branch": 3, "at": "q = (2/9, 0, 0)", "equivalent_wavevectors": 6, "frequency_cm-1": 25, "speed_km_per_s": 4.0, "lifetime_ps": 41, "percent_of_heat": 2.8}, {"branch": 1, "at": "q = (1/3, 1/9, 1/9)", "equivalent_wavevectors": 24, "frequency_cm-1": 20, "speed_km_per_s": 2.5, "lifetime_ps": 35, "percent_of_heat": 2.7}, {"branch": 2, "at": "q = (1/3, 1/9, 1/9)", "equivalent_wavevectors": 24, "frequency_cm-1": 22, "speed_km_per_s": 2.1, "lifetime_ps": 44, "percent_of_heat": 2.4}, {"branch": 3, "at": "q = (2/9, 2/9, 0)", "equivalent_wavevectors": 12, "frequency_cm-1": 38, "speed_km_per_s": 4.0, "lifetime_ps": 20, "percent_of_heat": 2.3}, {"branch": 2, "at": "q = (2/9, 0, 0)", "equivalent_wavevectors": 6, "frequency_cm-1": 15, "speed_km_per_s": 2.3, "lifetime_ps": 98, "percent_of_heat": 2.2}], "heat_capacity_weighted_anharmonic_linewidth_percent_of_frequency": 1.6, "cubic_forces_at_classical_thermal_displacements_percent_of_harmonic": 21, "four_phonon_percent_of_heat_carrying_phonons_scattering": 5, "tunnelling_percent_of_conductivity": 11}, "ground_state": {"method": "r²SCAN+rVV10", "program": "dft", "energy_above_hull_meV_per_atom": 77, "magnetic_order": "none"}, "notes_on_the_results": {"notes": ["The conductivity would be 5% higher without four-phonon scattering, and 3% lower in the relaxation-time approximation.", "Our own correction for the longest sound waves, which phono3py's mesh samples poorly, gives 9% of the conductivity.", "The grains' walls are taken to scatter every phonon. The conductivity in grains includes 0.34 W/(m K) of tunnelling, which was calculated again with the walls' scattering added to the modes' widths.", "Tunnelling isn't calculated again for the mean values without four-phonon scattering and with one isotope of each element, but is held at 0.36 W/(m K).", "By the fitted force constants, the lowest optical mode at Γ is 71 cm⁻¹, with 89% of its kinetic energy on Te and 11% on Ca; and the lowest mode of the waves that double the cell, at L, is 33 cm⁻¹, moving the atoms mostly across the wavevector, with 47% of its kinetic energy on Ca, 36% on Te and 17% on P. Under 40 cm⁻¹ the fit can be off by tens of cm⁻¹, and can hide a weak instability. A mode can be low because its atoms are heavy, so these shares needn't show which atom is held most loosely.", "A separate calculation of its harmonic spectrum, by frozen waves, found no imaginary mode at its own wavevectors.", "The remaining notes are on the crystal's structure and ground state.", "The crystal's relaxation began in space group I4_1/amd with 14 atoms in the primitive cell, and ended within 0.03 Å of the higher symmetry of space group Fd-3m.", "The crystal lies 77 meV per atom above another structure of this formula, one built by analogy with a form of Ca₄Sb₂Te, in space group I-42d."]}, "run_times": {"this_property": ["Drawing of randomly displaced supercells: 1 s on 4 vCPUs (Intel Xeon).", "r²SCAN+rVV10 single point, 48 runs: from 5 s (42 atoms, 4 k-points) to 60 s (70 atoms, 2×2×2 k-mesh) on 16 vCPUs, summing to 21 min.", "r²SCAN DFPT permittivity and Born charges with their ground state (14 atoms, 3×3×3 k-mesh, further k-points of its own for the field's response): 27 s on 16 vCPUs (Intel Xeon).", "phono3py and FourPhonon, phonon Boltzmann transport with three-phonon scattering and randomly sampled four-phonon processes, after a fit of force constants to given forces (14 atoms, 729 three-phonon q-points): 90 s on 16 vCPUs (AMD EPYC).", "Together these used 6.2 vCPU-hours."]}}